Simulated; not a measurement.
{"formula": "MgZr6Zn5", "space_group": "Immm", "property": "optical response and colour of a metal", "method": {"name": "r²SCAN", "program": "dft", "known_error": "In our tests on 21 metals, its reflectance near 633 nm missed the measured one by 4 percentage points in the median, but by 19 to 28 in copper, TiN and AuAl₂, and in an earlier test by 38 in VN."}, "notes": ["The spectrum is that of independent particles, without local fields or spin–orbit coupling. The free electrons' damping isn't calculated, but taken as 0.1 eV. The transitions between bands are smeared by 0.1 eV, and their lifetimes, which would smooth peaks and dips, are left out.", "A reflectance is a flat surface's at normal incidence, and the colour is that of its mirror reflection in daylight. They and ε are means over polarisations. The film is free-standing and has that mean ε, and the sunlight is AM1.5G. The sphere is far smaller than the wavelength, and a value for a range is a mean over photon energy.", "The lowest plasmon is taken as the first energy at which ε₁ rises through zero with an ε₂ under 2, or under 5 if that zero is sharp. The strongest peak of energy loss can lie far higher. Over 8 eV ε₁ often grazes zero, so the plasmon can be many eV wide, and another zero could have counted. Its energy hasn't been tested against measurement."], "structure": {"cell": {"a": 4.73, "b": 6.727, "c": 14.216}, "sites": [["Mg", "2a", 0, 0, 0], ["Zr", "4h", 0, 0.2394, 0.5], ["Zr", "8l", 0, 0.2546, 0.1707], ["Zn", "2d", 0.5, 0, 0.5], ["Zn", "4i", 0, 0, 0.333], ["Zn", "4j", 0.5, 0, 0.1584]], "relaxed_in": "r²SCAN", "starting_structure": "a calculated one from the Alexandria database"}, "values": {"unscreened_plasma_energy_of_free_electrons_eV": 2.01, "least_unscreened_plasma_energy_over_polarisations_eV": 1.83, "polarisation_of_plasmon_and_onset": "along b", "lowest_plasmon_eV": 15.05, "interband_onset_eV": null, "reflectance_percent": {"450 nm": 56, "550 nm": 57, "633 nm": 57, "650 nm": 56}, "permittivity_at_633_nm": {"ε1": 5.4, "ε2": 29}, "interband_ε2": {"0.5 eV": 60, "0.75 eV": 39, "1 eV": 29, "1.25 eV": 23, "1.5 eV": 23, "2 eV": 28, "3 eV": 16, "5 eV": 5.8}, "colour_CIELAB": {"L*": 80, "a*": 0, "b*": 1, "C*": 1}, "sunlight_absorbed_by_an_opaque_piece_percent": 44, "daylight_through_a_10_nm_film_percent": 18, "width_of_hyperbolic_range_eV": 0.0, "absorption_of_a_small_sphere_in_water_um2_per_um3": {"400 to 700 nm": 13, "700 to 1350 nm": 4.5}, "mean_interband_ε2_from_800_to_2500_nm": 32}, "ground_state": {"method": "r²SCAN", "program": "dft", "energy_above_hull_meV_per_atom": 28, "magnetic_order": "none"}, "notes_on_the_results": {"notes": ["The free electrons' plasma energy is 2.01 eV (2.1 along a, 2.1 along b and 1.8 along c). The plasmon is given for light polarised along b, where the crystal conducts best. That polarisation's ε₁ first rises through zero at 0.28 eV, but with an ε₂ of 89 that is too damped to count as a plasmon. The lowest zero that is sharp, or has little loss, is the plasmon at 15.05 eV.", "Up to 8 eV, the mean ε₂ of the transitions between bands has local peaks of 29 at 2.0 eV, 6.8 at 5.3 eV and 10 at 7.5 eV. For light polarised along b, the ε₂ of the transitions between bands is already over 1 at 0.3 eV, the lowest energy that is looked at, so no onset is given. A clear window, in which it stays under 1 just above the plasmon, is looked for only where the plasmon lies under 5 eV.", "Between 0.5 and 5 eV, a small sphere of it in water absorbs with its most prominent peak at 4.72 eV, where its cross-section for each volume is 74 μm² per μm³ and ε is −1.1 + 5.6i for the polarisation that absorbs most. The sphere's plasmon needs ε₁ near −3.5 and a small ε₂.", "From 5.33 eV to 5.45 eV, ε₁ is negative for one polarisation and positive for another, and that is the widest of several such stretches. But to count as hyperbolic it has to be larger in size than ε₂ in both, and no such range is 0.05 eV wide. Within that stretch it comes nearest at 5.38 eV, where ε is 0.19 + 6.5i along a, −0.17 + 7.1i along b and 0.03 + 6.5i along c."]}, "run_times": {"this_property": ["r²SCAN single point with independent-particle optics (12 atoms, 243 k-points, 168 bands, k·p interpolation between the k-points): 2.2 min on 4 vCPUs (AMD EPYC)."]}}